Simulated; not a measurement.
{"formula": "BaCaIr2N2", "space_group": "P-4m2", "property": "electric field gradients and quadrupole couplings", "method": {"name": "r²SCAN", "program": "dft", "known_error": "These runs use's own PAW data, which differ from the ground state's."}, "notes": ["The gradients are for atoms at rest. Vzz is the tensor's principal value of largest size. A coupling is the size of eQVzz/h, for the isotope's tabulated quadrupole moment Q (Stone, IAEA, INDC(NDS)-0833, 2021).", "Spin–orbit coupling is left out, which can move the gradients at and beside Ir. In our tests it moved some heavy elements' by next to nothing, and Bi's in Bi₂Se₃ by over half."], "caution": "Some of these results are doubtful; see the notes after them.", "values": {"sites": {"Ba": {"Vzz_1e21_V_per_m2": -14.5, "asymmetry": 0.0, "isotope": "137Ba", "quadrupole_coupling_size_MHz": 82.9, "highest_NQR_line_MHz": 41.5}, "Ca": {"Vzz_1e21_V_per_m2": -0.34, "asymmetry": 0.0, "isotope": "43Ca", "quadrupole_coupling_size_MHz": 0.338, "highest_NQR_line_MHz": 0.072}, "Ir": {"Vzz_1e21_V_per_m2": -54.6, "asymmetry": 0.05, "Vzz_axis": "at right angles to c (towards a neighbouring N)", "isotope": "191Ir", "quadrupole_coupling_size_MHz": 1077, "highest_NQR_line_MHz": 539}, "N": {"Vzz_1e21_V_per_m2": -4.72, "asymmetry": 0.01, "isotope": "14N", "quadrupole_coupling_size_MHz": 2.34, "highest_NQR_line_MHz": 1.76}}}, "structure": {"cell": {"a": 3.75, "c": 7.903}, "sites": [["Ba", "1a", 0, 0, 0], ["Ca", "1d", 0, 0, 0.5], ["Ir", "2f", 0.5, 0.5, 0.2841], ["N", "2g", 0, 0.5, 0.2826]], "relaxed_in": "r²SCAN", "starting_structure": "a calculated one from the Open Quantum Materials Database"}, "ground_state": {"method": "r²SCAN", "program": "dft", "energy_above_hull_meV_per_atom": 7, "magnetic_order": "none"}, "notes_on_the_results": {"notes": ["Among the atoms of Ir, Vzz lies along 2 different directions.", "By Löwdin's projections in the DFT code, Ir's d orbitals hold 7.76 electrons, and dxy + dx²−y² − (dxz + dyz)/2 − dz² is +1.02, with z along the axis of Vzz. These counts move charge from anions to cations, so they compare only between sites with like neighbours, and to about 0.03 electron. A positive imbalance makes Vzz more positive, but uneven p orbitals, which aren't counted, often outweigh it.", "The gradient at Ir is less sure than the known error says.", "At Ba, Ca and N, a coarser mesh of k-points may change the gradient by up to a quarter, or by 0.04 × 10²¹ V/m² where it is small."]}, "run_times": {"this_property": ["r²SCAN single point with electric field gradients (6 atoms, 3,388 k-points): 74 s on 4 vCPUs (Intel Xeon).", "r²SCAN single point with electric field gradients on a coarser k-mesh as a check (6 atoms, 1,690 k-points): 37 s on 4 vCPUs (Intel Xeon).", "r²SCAN single point (6 atoms, 784 k-points): 23 s on 4 vCPUs (AMD EPYC).", "Together these used 8.9 vCPU-minutes."]}}